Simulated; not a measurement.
{"formula": "SrBi2PdO6", "space_group": "R3", "property": "elastic stiffness", "method": {"name": "r²SCAN, from the stresses under strains of about 1% with the atoms relaxed, at 0 K", "program": "dft", "known_error": "In our tests of r²SCAN on semiconductors and insulators without moments, the bulk modulus was typically 6% from the measured one (167 crystals), and the shear modulus 4%, mostly too high (57)."}, "notes": ["The constants are the independent ones, in Voigt's notation, with x along a and y in the plane of a and b.", "The values leave out spin–orbit coupling.", "The remaining notes are on the crystal's structure and ground state.", "In our tests on compounds of Rh, Ir, Pd, Pt or Au with oxygen or a halogen, the gap in r²SCAN was typically 30 to 50% narrower than HSE06's, which may itself be too wide."], "values": {"bulk_modulus_GPa": null, "shear_modulus_GPa": null, "young_modulus_GPa": null, "poisson_ratio": null, "elastically_stable": false, "elastic_constants_GPa": {"C11": 104, "C12": 165, "C13": 66.2, "C33": 97.2, "C44": 14.3, "C14": -27.8, "C15": -37.7}, "density_g_per_cm3": 7.86}, "structure": {"cell": {"a": 5.918, "c": 14.799}, "sites": [["Sr", "3a", 0, 0, 0], ["Bi", "3a", 0, 0, 0.2205], ["Bi", "3a", 0, 0, 0.7302], ["Pd", "3a", 0, 0, 0.5226], ["O", "9b", 0.015, 0.7527, 0.6083], ["O", "9b", 0.0598, 0.333, 0.1199]], "relaxed_in": "r²SCAN", "starting_structure": "a calculated one from the Alexandria database"}, "ground_state": {"method": "r²SCAN", "program": "dft", "energy_above_hull_meV_per_atom": 126, "magnetic_order": "none"}, "notes_on_the_results": {"notes": ["The crystal is mechanically unstable, and has no moduli: a strain in the proportions ε₄ = −0.5, ε₅ = 0.4, ε₆ = 1 lowers its energy."]}, "run_times": {"this_property": ["r²SCAN relaxation in a fixed cell for the elastic constants, 4 runs (10 atoms, 5×5×5 k-mesh): from 28 s to 38 s (both of those: 6 steps) on 16 vCPUs (Intel Xeon), summing to 2.2 min.", "r²SCAN relaxation in a fixed cell for the elastic constants (10 atoms, 5×5×5 k-mesh, 3 steps): 32 s on 4 vCPUs (Intel Xeon).", "Together these used 38 vCPU-minutes."]}}